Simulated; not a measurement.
{"formula": "NbVSi2As2", "space_group": "P4mm", "property": "Bader charges", "method": {"name": "r²SCAN, with Bader's analysis of the density", "program": "our DFT code", "known_error": "In our tests on over 100 crystals, our DFT code's and VASP's mean charges of an element differed by 0.01 e in the median, and by about 0.3 e at most, in perchlorates, where our DFT code's match a calculation with all the electrons."}, "notes": ["Sites are numbered by element in the order of the structure's list, and are given only where an element's atoms differ by 0.05 e or more.", "A Bader charge is not an oxidation state: in a salt it's usually smaller, and in an alloy it also counts how the atoms share the space.", "Our own script averages the atoms' charges, and gives any maximum of the density on a bond between two like atoms of a non-metal or metalloid to those atoms.", "Electrons between the atoms, as in an electride, count as an atom's unless the density has a maximum there."], "values": {"mean_charges_e": {"Nb": 1.14, "V": 1.04, "Si": -0.38, "As": -0.71}, "charges_of_unlike_sites_e": {"As1": -0.67, "As2": -0.76}, "mean_basin_volumes_Å3": {"Nb": 13.4, "V": 10.0, "Si": 14.8, "As": 19.1}}, "structure": {"cell": {"a": 3.449, "c": 7.687}, "sites": [["Nb", "1a", 0, 0, 0], ["V", "1b", 0.5, 0.5, 0.4927], ["Si", "2c", 0.5, 0, 0.7363], ["As", "1a", 0, 0, 0.3688], ["As", "1b", 0.5, 0.5, 0.142]], "relaxed_in": "r²SCAN", "starting_structure": "a calculated one from the Open Quantum Materials Database"}, "ground_state": {"method": "r²SCAN", "program": "our DFT code", "energy_above_hull_meV_per_atom": 18, "magnetic_order": "none"}, "run_times": {"this_property": ["Our DFT code, r²SCAN single point with Bader charges (6 atoms, 968 k-points): 20 s on 4 vCPUs (AMD EPYC)."]}}